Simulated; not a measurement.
{"title": "First ligand exchange, on hydroxylated α-Al₂O₃(0001), with 15.3 bridging OH per nm²: Mn(EtCp)₂ binds at O–H and loses EtCp as EtCpH", "sort": "first ligand exchange", "process": "Steps of this sort occur in a precursor's half-cycle of atomic layer deposition. These molecules and this surface are one of many combinations that were calculated for comparison, and need not be a working process.", "equation": "O–H* + Mn(EtCp)₂ → O–Mn(EtCp)* + EtCpH", "notation": "A star marks what is bound to the surface. EtCp is ethylcyclopentadienyl.", "surface": "hydroxylated α-Al₂O₃(0001), with 15.3 bridging OH per nm²", "molecules": ["Mn(EtCp)₂, bis(ethylcyclopentadienyl)manganese", "EtCpH, 1-ethylcyclopentadiene"], "series": [{"series": "on several surfaces: Mn(EtCp)₂ binds at X–H and loses EtCp as EtCpH", "what_changes": "the surface", "here": "hydroxylated α-Al₂O₃(0001), with 15.3 bridging OH per nm²"}, {"series": "on hydroxylated α-Al₂O₃(0001), with 15.3 bridging OH per nm²: M(EtCp)₂ binds at O–H and loses EtCp as EtCpH", "what_changes": "the central atom M", "here": "Mn"}, {"series": "on hydroxylated α-Al₂O₃(0001), with 15.3 bridging OH per nm²: MnL₂ binds at O–H and loses L as HL", "what_changes": "the ligand L", "here": "EtCp"}], "method": {"slab": "The slab was cut from the bulk crystal, with 4 Al–O₃–Al layers, of which the lowest is held. Each outer Al was replaced by three H. Its back is bare and relaxed. The cell has r²SCAN+rVV10's own lattice constants. For this record DFT relaxed all but the 35 held atoms of the slab's 154 (Al₄₉H₂₁O₈₄), in a periodic cell of 12.58 by 12.58 Å at 120° (1.37 nm²) that is 25 Å high.", "dft": "Plane-wave PAW DFT in our DFT code, with a cutoff of 540 eV (around which the plane waves fade out), the Γ point alone, Gaussian smearing of 0.01 eV and a dipole correction. Each gas is one molecule in a box, at the same cutoff. Structures were converged on r²SCAN+rVV10's own forces, to 0.03 eV/Å unless a doubt says otherwise, by our optimiser, in which a learned potential only chooses the next point. Each energy is then a single point with a search for lower electronic states, magnetic ones included. The values in HSE06-D3(BJ), rev-vdW-DF2, RPBE and ωB97M-V are such single points on r²SCAN+rVV10's structures, and not those methods' own minima or saddles. RPBE has no dispersion term, so can put a state that dispersion binds, as it does a large adsorbed molecule, far too high.", "search": "Paths were searched with the potential PET-MAD (PET-MAD-S 1.6, learned from r²SCAN without spin), with D3(BJ) added. From 28 choices of reacting atoms it relaxed 329 poses with the bonds half made, tried to climb from 39 of them to saddles, and drove the bonds from 20 other starts, and found 45 paths, repeats included. The choices were of these sorts: at an OH bonded to two Al, with that group's own hydrogen; at an OH bonded to two Al, with the proton of a neighbour, an OH bonded to two Al; at an OH bonded to two Al, with that group's own hydrogen, from a start that also touches an OH bonded to two Al. A second learned potential made 192 further searches for saddles and relaxed 200 poses of the adsorbed gas. The path that is given began as the second potential's proposal. 5 of the lowest paths were then tried in DFT. The record gives one that runs downhill from the gas if there is one, and otherwise the lowest, preferring those without side reactions. Each saddle has a negative curvature in DFT, and was followed down on both sides. A lower path, or another reaction altogether, may exist. Any barrier between the gas and the path's start wasn't searched for in DFT.", "zero_point_terms": "They are harmonic, from the vibrations of 20 atoms at and around the reacting bonds, with all the others held. Each is for r²SCAN+rVV10's own states, and needn't suit a method whose value is between others. None is given for a value whose free molecule isn't wholly among those atoms."}, "known_errors": ["This sort of step missed our check against measurements. Against 4 measured apparent activation energies, of silanes with silica's OH and of water with Al–CH₃, with zero-point terms added, r²SCAN+rVV10 was off by 0.27 eV on average (31% of their mean size), and too low in 2. On the same structures the error was 0.26 eV (30%) in HSE06-D3(BJ), 0.28 eV (33%) in rev-vdW-DF2, 0.48 eV (56%) in RPBE. Of 5 differences over 0.3 eV between those cases, r²SCAN+rVV10 had the right sign in 3, and was off by 0.45 eV (55%) on average. One reference was measured in supercritical CO₂, and one is our slope through two measured rates. No barrier of a metal precursor, or on a nitride, was checked. As a rough test of energies, one molecule's ligand exchanges in r²SCAN+rVV10 released this share of a whole cycle's measured heat, which includes the film's condensation: 72% for Al₂O₃.", "In 97 random steps of this kind, searched with one potential, a second search with twice the tries found a path more than 0.1 eV lower, or one with no barrier, in 16, where barriers averaged 0.9 eV. Three slower ones hadn't ended, and neither search can find a mechanism that wasn't among its routes.", "On our structures, mostly of non-metals, VASP's single points repeated 133 of r²SCAN+rVV10's barriers to 0.008 eV on average (1% of their mean size), and 159 reaction energies to 0.012 eV (1%). A finer k-mesh moved such values by under 0.01 eV on average (under 1%), and by 0.17 eV at most.", "Energies are electronic ones, extrapolated to no smearing, with no zero-point, thermal or entropy terms and no spin–orbit coupling. They hold for this slab and coverage, and the slab's size wasn't varied for this case."], "doubts": ["Some of these results are doubtful; see the notes after them."], "reacting_bonds": {"site_and_mechanism": "at an OH bonded to two Al, with the proton of a neighbour, an OH bonded to two Al", "bonds_to_form": ["H135–C156", "Mn155–O128"], "bonds_to_break": ["O114–H135"], "bonds_free_to_break_or_stay": ["Mn155–C156", "Mn155–C157", "Mn155–C160", "Mn155–C161", "Mn155–C162"]}, "outcome": "One saddle was found on the path.", "values": [{"quantity": "barrier", "definition": "The energy of the saddle less that of the path's start.", "eV": {"r²SCAN+rVV10": 1.0, "HSE06-D3(BJ)": 1.08, "rev-vdW-DF2": 0.91, "RPBE": 0.92, "ωB97M-V": 1.18}, "agreement": "The slab's 4 methods with dispersion span 0.27 eV, or 27% of r²SCAN+rVV10's value.", "zero_point_term_to_add_eV": {"r²SCAN+rVV10": -0.16}}, {"quantity": "saddle's energy from the gas", "definition": "The energy of the saddle less that of the reactants apart. It's negative where the saddle lies below the gas's level.", "eV": {"r²SCAN+rVV10": -0.51, "HSE06-D3(BJ)": -0.83, "rev-vdW-DF2": -0.33, "RPBE": 1.77, "ωB97M-V": -0.32}, "agreement": "The slab's 4 methods with dispersion agree on the sign, and span 0.51 eV, or 100% of r²SCAN+rVV10's value. RPBE, without dispersion, has the opposite sign to r²SCAN+rVV10."}, {"quantity": "reverse barrier", "definition": "The energy of the saddle less that of the path's end.", "eV": {"r²SCAN+rVV10": 1.08, "HSE06-D3(BJ)": 1.14, "rev-vdW-DF2": 1.13, "RPBE": 1.52, "ωB97M-V": 1.32}, "agreement": "The slab's 4 methods with dispersion span 0.24 eV, or 22% of r²SCAN+rVV10's value.", "zero_point_term_to_add_eV": {"r²SCAN+rVV10": -0.16}}, {"quantity": "largest rise", "definition": "Each method's own largest rise from one state to a later one, between the reactants and the products, among the states that it calculated. In r²SCAN+rVV10 it's from the path's start to the saddle.", "eV": {"r²SCAN+rVV10": 1.0, "HSE06-D3(BJ)": 1.08, "rev-vdW-DF2": 0.91, "RPBE": 1.77, "ωB97M-V": 1.18}, "agreement": "The slab's 4 methods with dispersion span 0.27 eV, or 27% of r²SCAN+rVV10's value.", "zero_point_term_to_add_eV": {"r²SCAN+rVV10": -0.16}}, {"quantity": "adsorption energy", "definition": "The energy of the path's start less that of the reactants apart. It's negative where the gas binds, before it reacts. In that state a ligand has slipped on its centre (Mn155–C157, Mn155–C160, Mn155–C161, Mn155–C162, Mn155–C176 and Mn155–C177 parted). Only places near the reacting sites were searched.", "eV": {"r²SCAN+rVV10": -1.52, "HSE06-D3(BJ)": -1.92, "rev-vdW-DF2": -1.24, "RPBE": 0.85, "ωB97M-V": -1.5}, "agreement": "The slab's 4 methods with dispersion agree on the sign, and span 0.68 eV, or 45% of r²SCAN+rVV10's value. RPBE, without dispersion, has the opposite sign to r²SCAN+rVV10."}, {"quantity": "reaction energy", "definition": "The energy of the products apart less that of the reactants apart. It's negative where the step releases energy. The surface after was relaxed from this path's end, and may not be in its lowest form.", "eV": {"r²SCAN+rVV10": -0.79, "HSE06-D3(BJ)": -1.08, "rev-vdW-DF2": -0.71, "RPBE": -0.06, "ωB97M-V": -0.83}, "agreement": "The slab's 4 methods with dispersion agree on the sign, and span 0.37 eV, or 47% of r²SCAN+rVV10's value. RPBE, without dispersion, has the same sign as r²SCAN+rVV10."}, {"quantity": "reaction energy to the lowest product found", "definition": "The same equation's energy, to the lowest product of a separate search over sites and conformers, which a learned potential proposed and DFT relaxed. No path to that product was calculated. This case's series take this value. Its route or site, before it relaxed: at an OH bonded to two Al, with that group's own hydrogen. In it O128 is bonded to Al109, Al100 and Mn155; Mn155 is bonded to O128, O116, O124, C161, C162 and C160. It's the lower of the two in r²SCAN+rVV10, but in RPBE the product of the plain reaction energy lies lower.", "eV": {"r²SCAN+rVV10": -0.87, "HSE06-D3(BJ)": -1.18, "rev-vdW-DF2": -0.68, "RPBE": 0.04, "ωB97M-V": -0.97}, "agreement": "The slab's 4 methods with dispersion agree on the sign, and span 0.50 eV, or 57% of r²SCAN+rVV10's value. RPBE, without dispersion, has the opposite sign to r²SCAN+rVV10."}, {"quantity": "reaction energy before anything leaves", "definition": "The energy of the path's end less that of the reactants apart.", "eV": {"r²SCAN+rVV10": -1.6, "HSE06-D3(BJ)": -1.97, "rev-vdW-DF2": -1.46, "RPBE": 0.26, "ωB97M-V": -1.64}, "agreement": "The slab's 4 methods with dispersion agree on the sign, and span 0.51 eV, or 32% of r²SCAN+rVV10's value. RPBE, without dispersion, has the opposite sign to r²SCAN+rVV10."}, {"quantity": "desorption energy of what leaves", "definition": "The energy of the products apart less that of the path's end. It includes the surface's relaxation afterwards, and no barrier to it was searched for.", "eV": {"r²SCAN+rVV10": 0.81, "HSE06-D3(BJ)": 0.89, "rev-vdW-DF2": 0.76, "RPBE": -0.32, "ωB97M-V": 0.82}, "agreement": "The slab's 4 methods with dispersion agree on the sign, and span 0.13 eV, or 16% of r²SCAN+rVV10's value. RPBE, without dispersion, has the opposite sign to r²SCAN+rVV10."}], "rate_constants": {"about": "log₁₀ of rates in s⁻¹ over one saddle at one site, by harmonic transition-state theory. Each takes its method's energies, and r²SCAN+rVV10's quantum vibrations of the atoms that the zero-point terms cover, with those under 50 cm⁻¹ raised to that. The spread is that of the methods with dispersion. It isn't the whole error, since tunnelling, other paths, anharmonic motion and the other atoms' entropy are left out. None is given where a barrier is too low for the theory, or from a molecule that the method binds by under 3kT. They haven't been checked against measurements, and aren't rates of growth or etching.", "tables": [{"of": "From the path's start over the saddle. The molecule can desorb instead, so this doesn't rank gases by how readily they react.", "rates": [{"celsius": 100, "log10_per_second": {"r²SCAN+rVV10": 1.5, "HSE06-D3(BJ)": 0.4, "rev-vdW-DF2": 2.7, "RPBE": null, "ωB97M-V": -0.9}, "spread_in_decades": 3.6}, {"celsius": 200, "log10_per_second": {"r²SCAN+rVV10": 4.0, "HSE06-D3(BJ)": 3.1, "rev-vdW-DF2": 4.9, "RPBE": null, "ωB97M-V": 2.1}, "spread_in_decades": 2.8}, {"celsius": 300, "log10_per_second": {"r²SCAN+rVV10": 5.6, "HSE06-D3(BJ)": 4.9, "rev-vdW-DF2": 6.4, "RPBE": null, "ωB97M-V": 4.0}, "spread_in_decades": 2.4}, {"celsius": 400, "log10_per_second": {"r²SCAN+rVV10": 6.7, "HSE06-D3(BJ)": 6.1, "rev-vdW-DF2": 7.4, "RPBE": null, "ωB97M-V": 5.4}, "spread_in_decades": 2.0}]}, {"of": "Backwards from the path's end over the saddle. The molecule can desorb instead, so this doesn't rank gases by how readily they react.", "rates": [{"celsius": 100, "log10_per_second": {"r²SCAN+rVV10": -0.1, "HSE06-D3(BJ)": -0.9, "rev-vdW-DF2": -0.8, "RPBE": null, "ωB97M-V": -3.3}, "spread_in_decades": 3.2}, {"celsius": 200, "log10_per_second": {"r²SCAN+rVV10": 2.5, "HSE06-D3(BJ)": 1.9, "rev-vdW-DF2": 2.0, "RPBE": null, "ωB97M-V": 0.0}, "spread_in_decades": 2.5}, {"celsius": 300, "log10_per_second": {"r²SCAN+rVV10": 4.3, "HSE06-D3(BJ)": 3.8, "rev-vdW-DF2": 3.9, "RPBE": null, "ωB97M-V": 2.2}, "spread_in_decades": 2.1}, {"celsius": 400, "log10_per_second": {"r²SCAN+rVV10": 5.5, "HSE06-D3(BJ)": 5.1, "rev-vdW-DF2": 5.2, "RPBE": null, "ωB97M-V": 3.8}, "spread_in_decades": 1.7}]}]}, "notes": ["HSE06-D3(BJ)'s values are less sure, since the program warned of the arriving gas (dispersion reference change)."], "states": {"about": "All of these are r²SCAN+rVV10's, unless a key names another method. An atom's number is its place in the cell, and a bonded neighbour is any atom within about 1.3 times the sum of the covalent radii, which at a saddle can be a mere contact. Energies count from the surface before the step, with any arriving gas far away. An imaginary wavenumber is from DFT's curvature along a direction that the optimiser's model gave, so its size is a lower limit. Stiff vibrations are the harmonic ones above 1300 cm⁻¹, of the atoms around the reacting bonds alone. Atoms' moments are Hirshfeld's. A slab's gap and edges are those of the whole thin slab at its k-points, surface states and underside included, so they aren't the material's own. Where a molecule has no bound empty level, its LUMO is a state of its box. The dipole is the whole cell's, and is positive where its positive end is on top.", "in_order": [{"state": "the surface before the step", "is": "a minimum", "lengths_Å": {"O114–H135": 0.96}, "stiff_vibrations_per_cm": [3615, 3837], "bonded_neighbours_Å": {"O114": "H135 0.96, Al110 1.83, Al100 1.94", "O128": "H151 0.97, Al109 1.82, Al100 1.93", "H135": "O114 0.96"}, "bader_charges_e": {"O114": -1.43, "O128": -1.5, "H135": 0.57}, "gap_eV": {"r²SCAN+rVV10": 5.0, "HSE06-D3(BJ)": 5.69}, "band_edges_from_the_vacuum_eV": {"r²SCAN+rVV10": {"highest_filled": -5.57, "lowest_empty": -0.57}, "HSE06-D3(BJ)": {"highest_filled": -6.32, "lowest_empty": -0.63}}, "dipole_e_Å": 0.84}, {"state": "the arriving gas", "is": "a molecule of MnC₁₄H₁₈", "lengths_Å": {"Mn155–C156": 2.43, "Mn155–C157": 2.34, "Mn155–C160": 2.28, "Mn155–C161": 2.37, "Mn155–C162": 2.45}, "bonded_neighbours_Å": {"Mn155": "9 C at 2.28 to 2.45", "C156": "H163 1.08, C162 1.42, C157 1.42, Mn155 2.43", "C157": "C156 1.42, C160 1.43, C158 1.50, Mn155 2.34", "C160": "H169 1.08, C161 1.42, C157 1.43, Mn155 2.28", "C161": "H170 1.08, C162 1.41, C160 1.42, Mn155 2.37", "C162": "H171 1.08, C161 1.41, C156 1.42, Mn155 2.45"}, "bader_charges_e": {"Mn155": 1.23, "C156": -0.15, "C157": -0.14, "C160": -0.2, "C161": -0.15, "C162": -0.13}, "moments_muB": {"molecule": 5.0, "Mn155": 4.41}, "homo_lumo_gap_eV": {"r²SCAN+rVV10": 1.81, "HSE06-D3(BJ)": 3.27}}, {"state": "the path's start", "is": "a minimum", "energy_eV": -1.52, "lengths_Å": {"H135–C156": 3.24, "Mn155–O128": 2.29, "O114–H135": 0.98, "Mn155–C156": 2.38, "Mn155–C157": 3.16, "Mn155–C160": 4.17, "Mn155–C161": 4.26, "Mn155–C162": 3.31}, "bonded_neighbours_Å": {"O114": "H135 0.98, Al110 1.85, Al100 1.97, Mn155 2.18", "O128": "H151 0.98, Al109 1.85, Al100 1.95, Mn155 2.29", "H135": "O114 0.98", "Mn155": "O121 2.16, O114 2.18, O128 2.29, C172 2.34, C178 2.38, C156 2.38", "C156": "H163 1.09, C162 1.43, C157 1.44, Mn155 2.38", "C157": "C160 1.40, C156 1.44, C158 1.50", "C160": "H169 1.09, C157 1.40, C161 1.43", "C161": "H170 1.08, C162 1.39, C160 1.43", "C162": "H171 1.08, C161 1.39, C156 1.43"}, "bader_charges_e": {"O114": -1.49, "O128": -1.5, "H135": 0.64, "Mn155": 1.4, "C156": -0.26, "C157": -0.08, "C160": -0.15, "C161": -0.11, "C162": -0.09, "sum over the atoms from the gas": 0.03}, "moments_muB": {"cell": 5.0, "Mn155": 4.54}, "gap_eV": {"r²SCAN+rVV10": 2.73, "HSE06-D3(BJ)": 3.8}, "dipole_e_Å": -0.15, "other_bonds_since_the_reactants": "O114–Mn155 and O121–Mn155 formed, and Mn155–C176 and Mn155–C177 parted"}, {"state": "the saddle", "is": "a saddle", "energy_eV": -0.51, "lengths_Å": {"H135–C156": 1.49, "Mn155–O128": 2.08, "O114–H135": 1.24, "Mn155–C156": 2.77, "Mn155–C157": 4.07, "Mn155–C160": 5.02, "Mn155–C161": 4.72, "Mn155–C162": 3.45}, "angles_deg": {"O114–H135–C156": 165, "Mn155–C156–H135": 53, "C156–Mn155–O128": 130, "C157–Mn155–O128": 133, "C160–Mn155–O128": 124, "C161–Mn155–O128": 115, "C162–Mn155–O128": 114}, "imaginary_wavenumber_per_cm": 1244, "bonded_neighbours_Å": {"O114": "H135 1.24, Al110 1.82, Al100 2.00, Mn155 2.15", "O128": "H151 0.98, Al109 1.84, Al100 2.00, Mn155 2.08", "H135": "O114 1.24", "Mn155": "O128 2.08, O114 2.15, O121 2.17, C178 2.26, C172 2.27", "C156": "H163 1.10, C162 1.46, C157 1.46", "C157": "C160 1.38, C156 1.46, C158 1.50", "C160": "H169 1.09, C157 1.38, C161 1.43", "C161": "H170 1.08, C162 1.37, C160 1.43", "C162": "H171 1.08, C161 1.37, C156 1.46"}, "bader_charges_e": {"O114": -1.5, "O128": -1.5, "H135": 0.45, "Mn155": 1.41, "C156": -0.24, "C157": -0.08, "C160": -0.09, "C161": -0.04, "C162": -0.07}, "moments_muB": {"cell": 5.0, "Mn155": 4.49}, "gap_eV": {"r²SCAN+rVV10": 2.98, "HSE06-D3(BJ)": 4.13}, "dipole_e_Å": -0.01, "other_bonds_since_the_reactants": "O121–Mn155 formed, and Mn155–C176 and Mn155–C177 parted"}, {"state": "the path's end", "is": "a minimum", "energy_eV": -1.6, "lengths_Å": {"H135–C156": 1.1, "Mn155–O128": 2.15, "O114–H135": 3.3, "Mn155–C156": 4.26, "Mn155–C157": 4.51, "Mn155–C160": 5.74, "Mn155–C161": 6.31, "Mn155–C162": 5.59}, "bonded_neighbours_Å": {"O114": "Al110 1.77, Al100 1.87, Mn155 1.95", "O128": "H151 0.98, Al109 1.83, Al100 2.02, Mn155 2.15", "H135": "C156 1.10", "Mn155": "O114 1.95, O128 2.15, O121 2.18, C178 2.25, C172 2.25", "C156": "H163 1.10, H135 1.10, C162 1.49, C157 1.50", "C157": "C160 1.35, C158 1.49, C156 1.50", "C160": "H169 1.08, C157 1.35, C161 1.46", "C161": "H170 1.08, C162 1.35, C160 1.46", "C162": "H171 1.08, C161 1.35, C156 1.49"}, "bader_charges_e": {"O114": -1.58, "O128": -1.49, "H135": 0.07, "Mn155": 1.38, "C156": 0.0, "C157": -0.06, "C160": -0.06, "C161": -0.06, "C162": -0.05}, "moments_muB": {"cell": 5.0, "Mn155": 4.48}, "gap_eV": {"r²SCAN+rVV10": 2.42, "HSE06-D3(BJ)": 3.47}, "dipole_e_Å": 0.36, "other_bonds_since_the_reactants": "O114–Mn155 and O121–Mn155 formed, and Mn155–C176 and Mn155–C177 parted"}, {"state": "the surface after the step", "is": "a minimum", "lengths_Å": {"Mn155–O128": 2.19}, "stiff_vibrations_per_cm": [3512], "bonded_neighbours_Å": {"O114": "Al110 1.77, Al100 1.86, Mn155 1.96", "O128": "H151 0.98, Al109 1.83, Al100 2.01, Mn155 2.19", "Mn155": "O114 1.96, O128 2.19, O121 2.21, C178 2.25, C172 2.27"}, "bader_charges_e": {"O114": -1.59, "O128": -1.5, "Mn155": 1.39}, "moments_muB": {"cell": 5.0, "Mn155": 4.49}, "gap_eV": {"r²SCAN+rVV10": 2.74, "HSE06-D3(BJ)": 3.69}, "band_edges_from_the_vacuum_eV": {"r²SCAN+rVV10": {"highest_filled": -4.05, "lowest_empty": -1.3}, "HSE06-D3(BJ)": {"highest_filled": -4.78, "lowest_empty": -1.09}}, "dipole_e_Å": 0.3, "other_bonds_since_the_reactants": "O114–Mn155 and O121–Mn155 formed"}, {"state": "the leaving gas", "is": "a molecule of C₇H₁₀", "lengths_Å": {"H135–C156": 1.1}, "bonded_neighbours_Å": {"H135": "C156 1.10", "C156": "H135 1.10, H163 1.10, C162 1.50, C157 1.50", "C157": "C160 1.35, C158 1.49, C156 1.50", "C160": "H169 1.08, C157 1.35, C161 1.46", "C161": "H170 1.08, C162 1.35, C160 1.46", "C162": "H171 1.08, C161 1.35, C156 1.50"}, "bader_charges_e": {"H135": 0.02, "C156": 0.01, "C157": -0.04, "C160": -0.05, "C161": -0.04, "C162": -0.05}, "homo_lumo_gap_eV": {"r²SCAN+rVV10": 3.97, "HSE06-D3(BJ)": 4.78}}]}, "structures": {"about": "Positions in Å of the reacting groups and the atoms that hold them, with the vacuum along +z. The slab is periodic in its plane, so two bonded atoms may be printed a cell apart. The minima and saddles are r²SCAN+rVV10's.", "the path's start": "Al100 1.80 5.23 11.29; Al109 3.58 3.14 11.69; Al110 2.69 7.83 11.72; O114 1.54 6.67 12.61; O121 0.68 4.28 12.65; O128 3.15 4.70 12.60; H135 0.63 7.02 12.60; H151 3.92 5.30 12.63; Mn155 1.69 5.27 14.27; C156 0.26 6.46 15.77; C157 -1.06 5.90 15.69; C158 -1.47 4.48 15.96; C159 -1.53 4.14 17.45; C160 -1.94 6.96 15.45; C161 -1.20 8.18 15.41; C162 0.14 7.87 15.61; H163 1.03 6.04 16.42; H164 -0.79 3.78 15.46; H165 -2.46 4.31 15.52; H166 -2.24 4.79 17.96; H167 -1.83 3.10 17.61; H168 -0.56 4.29 17.92; H169 -3.02 6.87 15.42; H170 -1.62 9.17 15.27; H171 0.95 8.58 15.69; C172 2.11 3.78 16.02; C173 2.54 2.46 15.72; C174 1.66 1.24 15.78; C175 2.43 -0.07 15.78; C176 3.92 2.51 15.47; C177 4.36 3.85 15.61; C178 3.25 4.65 15.96; H179 1.18 3.99 16.52; H180 1.04 1.30 16.69; H181 0.93 1.25 14.96; H182 3.09 -0.14 16.65; H183 3.07 -0.16 14.89; H184 1.75 -0.93 15.81; H185 4.55 1.66 15.24; H186 5.38 4.19 15.53; H187 3.31 5.65 16.37", "the saddle": "Al100 1.80 5.25 11.32; Al109 3.60 3.12 11.67; Al110 2.67 7.79 11.76; O114 1.61 6.66 12.73; O121 0.71 4.28 12.65; O128 3.24 4.67 12.58; H135 1.36 7.20 13.81; H151 4.02 5.28 12.59; Mn155 1.99 5.12 14.18; C156 1.26 7.56 15.25; C157 0.21 8.57 15.41; C158 -1.25 8.27 15.52; C159 -1.68 8.00 16.96; C160 0.83 9.79 15.61; C161 2.24 9.59 15.68; C162 2.51 8.26 15.53; H163 1.04 6.60 15.74; H164 -1.47 7.38 14.91; H165 -1.83 9.11 15.12; H166 -1.49 8.88 17.59; H167 -2.75 7.77 17.02; H168 -1.13 7.16 17.39; H169 0.31 10.74 15.75; H170 2.98 10.37 15.82; H171 3.49 7.80 15.55; C172 1.88 3.97 16.14; C173 2.26 2.64 15.79; C174 1.36 1.45 15.78; C175 2.10 0.12 15.83; C176 3.65 2.65 15.55; C177 4.15 3.95 15.76; C178 3.07 4.79 16.14; H179 0.94 4.24 16.61; H180 0.68 1.51 16.64; H181 0.70 1.46 14.90; H182 2.69 0.03 16.75; H183 2.82 0.02 15.00; H184 1.41 -0.73 15.79; H185 4.25 1.79 15.29; H186 5.18 4.26 15.69; H187 3.15 5.78 16.56", "the path's end": "Al100 1.80 5.27 11.31; Al109 3.59 3.13 11.68; Al110 2.63 7.77 11.78; O114 1.56 6.62 12.59; O121 0.69 4.27 12.65; O128 3.22 4.66 12.61; H135 2.19 8.73 15.05; H151 3.99 5.28 12.61; Mn155 1.86 5.41 14.10; C156 1.75 9.27 15.89; C157 0.25 9.27 15.78; C158 -0.59 8.04 15.81; C159 -0.59 7.35 17.18; C160 -0.16 10.56 15.66; C161 0.99 11.45 15.71; C162 2.11 10.72 15.85; H163 2.10 8.78 16.81; H164 -0.25 7.33 15.05; H165 -1.62 8.32 15.55; H166 -0.95 8.03 17.95; H167 -1.23 6.47 17.17; H168 0.42 7.03 17.46; H169 -1.19 10.88 15.53; H170 0.93 12.53 15.63; H171 3.12 11.09 15.92; C172 1.61 4.52 16.15; C173 2.12 3.22 15.87; C174 1.29 1.96 15.82; C175 2.10 0.67 15.88; C176 3.51 3.33 15.71; C177 3.89 4.67 15.88; C178 2.73 5.43 16.17; H179 0.62 4.73 16.51; H180 0.59 1.97 16.67; H181 0.66 1.95 14.93; H182 2.70 0.63 16.80; H183 2.81 0.58 15.05; H184 1.45 -0.20 15.86; H185 4.19 2.50 15.50; H186 4.90 5.07 15.82; H187 2.71 6.45 16.52"}, "notes_on_the_results": {"doubts": ["Mn(EtCp)₂ started as a sextet. ", "The program warned of the lowest product in HSE06-D3(BJ) (dispersion reference change).", "In the saddle the molecule comes within 2.4 Å of its periodic image, so the values are those of a crowded layer."]}, "run_times": ["search for the step's paths with the learned potential PET-MAD and D3(BJ) (187 atoms): 10,433 s on 16 vCPUs (Intel Xeon).", "first guesses at the step's saddles with the learned potential PET-MAD and D3(BJ) (187 atoms): 1,386 s on 16 vCPUs (AMD EPYC).", "searches for saddles and their ends with a learned potential, and not DFT, 3 runs (187 atoms): 52 to 490 s each on one shared H100.", "turning groups about their bonds, with no energies: 6 s on 4 vCPUs (AMD EPYC).", "relaxations with a learned potential, and not DFT, 2 runs (170 to 187 atoms): 34 to 40 s each on one shared H100.", "checks of the proposed structures with the learned potential PET-MAD and D3(BJ), 2 runs (187 atoms): 156 to 1,517 s each on 8 vCPUs (AMD EPYC).", "r²SCAN+rVV10 relaxation in our DFT code, with the learned potential PET-MAD choosing the steps, 11 runs (154 to 187 atoms): 34 to 1,283 s each on 16 vCPUs (AMD EPYC, Intel Xeon).", "r²SCAN+rVV10 single point in our DFT code, with a search for lower electronic states, 14 runs (154 to 187 atoms): 48 to 719 s each on 16 vCPUs (AMD EPYC, Intel Xeon).", "r²SCAN+rVV10 relaxation of a molecule in our DFT code, with the learned potential PET-MAD choosing the steps (33 atoms): 905 s on 16 vCPUs (Intel Xeon).", "r²SCAN+rVV10 single point of a molecule in our DFT code, with a search for lower electronic states (33 atoms): 96 s on 16 vCPUs (AMD EPYC 9R45).", "r²SCAN+rVV10 search for saddles and their ends in our DFT code, with the learned potential PET-MAD choosing the steps (187 atoms): 3,880 s on 16 vCPUs (AMD EPYC).", "search for the lowest product with the learned potential PET-MAD and D3(BJ) (187 atoms): 444 s on 16 vCPUs (Intel Xeon).", "r²SCAN+rVV10 relaxation of a molecule in our DFT code, with the learned potential PET-MAD choosing the steps, 2 runs (17 atoms): 47 to 81 s each on 8 vCPUs (Intel Xeon).", "r²SCAN+rVV10 single point of a molecule in our DFT code, with a search for lower electronic states, 2 runs (17 atoms): 75 to 123 s each on 8 vCPUs (AMD EPYC 9755, Intel Xeon).", "rev-vdW-DF2 single point in our DFT code, with a search for lower electronic states, 2 runs (154 to 170 atoms): 30 to 313 s each on 16 vCPUs (AMD EPYC, Intel Xeon).", "RPBE single point in our DFT code, with a search for lower electronic states, 2 runs (154 to 170 atoms): 27 to 116 s each on 16 vCPUs (AMD EPYC, AMD EPYC 9755).", "HSE06-D3(BJ) single point in our DFT code, with a search for lower electronic states, 2 runs (154 to 170 atoms): 18 to 23 s each on one H100.", "ωB97M-V single point in our DFT code, with a search for lower electronic states (170 atoms): 35 s on one H100.", "rev-vdW-DF2 single point of a molecule in our DFT code, with a search for lower electronic states (33 atoms): 52 s on 16 vCPUs (AMD EPYC).", "RPBE single point of a molecule in our DFT code, with a search for lower electronic states (33 atoms): 29 s on 16 vCPUs (AMD EPYC).", "HSE06-D3(BJ) single point of a molecule in our DFT code, with a search for lower electronic states (33 atoms): 26 s on one H100.", "ωB97M-V single point of a molecule in our DFT code, with a search for lower electronic states (33 atoms): 44 s on one H100.", "rev-vdW-DF2 single point of a molecule in our DFT code, with a search for lower electronic states (17 atoms): 33 s on 8 vCPUs (Intel Xeon).", "RPBE single point of a molecule in our DFT code, with a search for lower electronic states (17 atoms): 15 s on 8 vCPUs (AMD EPYC).", "HSE06-D3(BJ) single point of a molecule in our DFT code, with a search for lower electronic states (17 atoms): 46 s on 8 vCPUs (Intel Xeon).", "ωB97M-V single point of a molecule in our DFT code, with a search for lower electronic states (17 atoms): 84 s on 8 vCPUs (AMD EPYC).", "ωB97M-V single point in our DFT code, with a search for lower electronic states (154 atoms): 21 s on one H200.", "rev-vdW-DF2 single points on 4 structures in our DFT code, with a search for lower electronic states (187 atoms): 256 s on 16 vCPUs (AMD EPYC).", "RPBE single points on 4 structures in our DFT code, with a search for lower electronic states (187 atoms): 452 s on 16 vCPUs (Intel Xeon).", "HSE06-D3(BJ) single points on 4 structures in our DFT code, with a search for lower electronic states (187 atoms): 75 s on one H100.", "ωB97M-V single points on 4 structures in our DFT code, with a search for lower electronic states (187 atoms): 149 s on one H100.", "r²SCAN+rVV10 force constants by finite differences in our DFT code, 6 runs (33 to 187 atoms): 297 to 3,927 s each on 16 vCPUs (AMD EPYC, Intel Xeon).", "r²SCAN+rVV10 force constants by finite differences in our DFT code (17 atoms): 287 s on 8 vCPUs (AMD EPYC)."]}